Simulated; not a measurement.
{"formula": "InSbSe", "space_group": "Cm", "property": "second-order optical susceptibility", "method": {"name": "r²SCAN perturbation theory to third order, for the electrons at low frequency with the ions held, on the structure from r²SCAN+rVV10", "program": "The DFT code, with our own scripts for the figures over directions", "known_error": "In our tests on CdTe, ZnGeP₂, GaAs and ZnO, whose gaps in r²SCAN are under 1.5 eV, the largest entries were 1.2, 1.2, 1.35 and 3.2 times those measured with infrared light (ZnO's by Zu et al., arXiv:2304.14532), and a smaller entry was far rougher."}, "notes": ["The response has local fields but no excitons, and keeps r²SCAN's own gap, which is about 1.3 eV on its k-mesh, though a mesh can miss the band edges.", "d is half of χ⁽²⁾, in Voigt's notation with x along a, y along b and z normal to both. Symmetry, and Kleinman's at low frequency, gives the entries that aren't listed, and all change sign in the inverted crystal.", "A powder's d is Kurtz and Perry's root mean square over orientations, which ignores phase matching. The largest d is a size, without its sign.", "The values leave out spin–orbit coupling.", "The remaining notes are on the crystal's structure and ground state.", "The gap in r²SCAN+rVV10 is typically 20 to 30% too narrow, by our tests."], "values": {"powder_d_pm_per_V": 21.2, "largest_d_with_pump_and_harmonic_polarised_alike_pm_per_V": 46.0, "light_polarised_for_that_d": "at θ = 37° from z and φ = 0° from x", "d_pm_per_V": {"d33": 26.6, "d31": 19.4, "d32": -17.2, "d13": 13.4, "d12": -0.86, "d11": 0.79}, "refractive_indices_for_light_polarised": {"at θ = 29° from z and φ = 180° from x": 2.605, "at θ = 61° from z and φ = 0° from x": 2.728, "along b": 2.977}, "miller_ratio_pm_per_V": 0.071}, "structure": {"cell": {"a": 15.952, "b": 4.063, "c": 6.801, "beta": 114.14}, "sites": [["In", "2a", 0, 0, 0], ["In", "2a", 0.4903, 0, 0.4518], ["Sb", "2a", 0.1882, 0, 0.2714], ["Sb", "2a", 0.6816, 0, 0.5589], ["Se", "2a", 0.4206, 0, 0.7426], ["Se", "2a", 0.8943, 0, 0.2162]], "relaxed_in": "r²SCAN+rVV10", "starting_structure": "a calculated one from the Alexandria database"}, "ground_state": {"method": "r²SCAN+rVV10", "program": "dft", "energy_above_hull_meV_per_atom": 29, "magnetic_order": "none"}, "notes_on_the_results": {"notes": ["Miller's ratio is the powder's d over the cube of the mean linear susceptibility. The run bounds its own numerical error at 0.02 pm/V in an entry of d."]}, "run_times": {"this_property": ["r²SCAN DFPT Raman tensors and χ⁽²⁾ with their ground state (6 atoms, 48 k-points, 768-point k-mesh for the density and further k-points of its own for the field's response): 8.4 min on 16 vCPUs (AMD EPYC)."]}}